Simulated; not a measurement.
{"material": "amorphous SiO₂/largely crystalline HfO₂ with an oxide layer of 75% Al and 25% Y", "family": "dipole layers between amorphous silica and largely crystalline hafnia", "design": {"dopant": "Al", "codopant": "Y", "share": 25}, "added_cations_1e14_per_cm2": {"Al": 5.44, "Y": 1.81}, "method": "Learned potentials made this structure. NEP89 quenched the two films, and PET-MAD relaxed them, and then, with every mass set to 25 u, melted the middle of the stack at 5000 K, held it at 3200 K for 4.5 ps, cooled it to 1400 K in 9 ps and then to 100 K, and relaxed it. r²SCAN at 500 eV (PAW, Γ point, dipole correction) then relaxed it for up to 12 steps, towards 0.12 eV/Å. Atoms tagged 0 stayed where the potentials put them, and those tagged 2 moved as one body. The undoped stacks' and crystalline oxides' values were calculated beforehand in the DFT code, with the same PAW files. A threshold shift is the vacuum step of a blank, which is the same stack with a layer of HfO₂, less this stack's.", "check_against_measurements": "This method missed its check: for six elements, differences between mean shifts were 0.32 V off, where 0.25 was allowed and predicting no change gives 0.44. That supports a large change's direction, and not its size. The other quantities are unchecked. Measured with Al alone, in other stacks: +40 mV for each 10¹⁴/cm² (Suarez-Segovia et al., IEEE Electron Device Letters), and +0.12 V for 0.56 nm of its oxide (Zheng et al., IEEE Transactions on Electron Devices, 2022). Measured with Y alone, in other stacks: −0.14 V for 0.1 nm of its oxide, and −0.22 V for 0.7 nm (Zheng et al., IEEE Transactions on Electron Devices, 2022).", "limits": "There is no silicon channel, gate metal or fixed charge, and the layer was put at the interface by hand. The potentials have no explicit long-range electrostatics. PET-MAD's energies favour large dipoles more than r²SCAN's do, so it probably exaggerates differences between layers. The slab's free faces can set its gap. The melt's height is fixed by an assumed volume for each oxide, which the added thickness mostly repeats.", "note": "This is one small glass. Its step scatters from glass to glass by 0.6 to 1.2 V, depending on the layer, so only the mean of many is a prediction. A state's shares are as the DFT code divides it among the atoms, and another division would give other shares.", "zero_of_the_shifts": "The blank only adds HfO₂ to HfO₂, which should shift nothing, yet its vacuum step lies 0.26 ± 0.05 V from that of the stack with no layer, for an unknown cause. So the zero of these shifts is unsure by about that much, and those from the blank were mostly more negative than the measured ones. This layer's mean shift is negative from the blank and positive from the stack with no layer, so the calculation doesn't show which way it moves a threshold.", "threshold_shift_of_all_cells_V": {"mean": -0.074, "standard_error": 0.081, "cells": 128, "mean_from_the_stack_with_no_layer": 0.19}, "r2SCAN": {"vacuum_step_hafnia_less_silica_eV": -1.583, "slab_gap_eV": 3.285, "highest_filled_state_shares": {"O": 0.94, "Si": 0.03, "Hf": 0.0, "Al": 0.0, "Y": 0.02}, "lowest_empty_state_shares": {"O": 0.4, "Si": 0.01, "Hf": 0.58, "Al": 0.01, "Y": 0.01}, "threshold_shift_V": -0.239, "largest_force_left_eV_per_angstrom": 0.076, "dopants": {"Al": {"effective_coordination_number": 3.92, "oxygen_bond_angstrom": 1.748, "share_of_its_oxygens_on_Si": 0.64, "share_of_its_oxygens_on_Hf": 0.41}, "Y": {"effective_coordination_number": 4.11, "oxygen_bond_angstrom": 2.282, "share_of_its_oxygens_on_Si": 0.5, "share_of_its_oxygens_on_Hf": 0.5}}, "Si_O_Si_bridges": 37, "oxygens_on_one_Si": 21, "O_O_bonds": 0}, "structure_from_the_learned_potentials": {"cell_angstrom": [10.5, 10.5, 29.0], "elements": "O O Si O O O O O O Si Si Si Si O O Si O Si O O O Si Si O O Si O O Si O O O O Si O Si Si O O Si O O O O O O O O Si O O O Si O O O O Si Si Si Si O Si Si O O O O O Si O O Hf O O Hf O Hf Hf O O O Hf Hf O O Hf O Hf O Hf O O O Hf O Hf O O O O O Hf O O O O O O O O O O O O O O O O Hf O O Hf Hf O O O Hf O O Hf Hf O O O Hf O O Hf Hf O Hf Hf Hf Al O O Al O O O Y O O Y O Al O Al O Al Al O O", "tags": "11001001010010001110111011101010100111100110100101100101011000010011101021212121212121112222221211111221222211121111211111121122221122221221212211111111111111111111", "positions_angstrom": [[1.664, 3.278, 17.438], [7.327, 7.81, 10.732], [0.344, 5.976, 6.408], [9.718, 9.804, 5.596], [4.848, 2.78, 10.798], [4.152, 6.838, 8.095], [7.251, 0.693, 5.481], [9.308, 9.029, 15.823], [0.529, 8.757, 7.715], [8.135, 9.279, 10.732], [0.458, 9.596, 9.087], [3.5, 6.407, 6.668], [3.209, 6.299, 12.858], [6.832, 5.11, 6.958], [0.654, 3.058, 8.14], [5.507, 4.121, 6.826], [7.094, 10.292, 9.955], [9.767, 5.578, 11.955], [8.069, 5.75, 9.325], [6.113, 8.684, 8.1], [2.08, 1.916, 10.286], [5.825, 3.686, 9.864], [7.187, 5.057, 13.596], [4.323, 5.068, 6.211], [0.66, 8.766, 12.652], [1.07, 7.899, 11.394], [7.275, 2.858, 16.752], [5.189, 3.599, 8.334], [0.728, 2.054, 9.432], [5.562, 2.706, 5.954], [5.88, 5.294, 10.419], [8.28, 10.356, 7.684], [8.399, 2.145, 12.381], [6.818, 10.139, 8.367], [4.544, 0.043, 5.564], [0.157, 3.555, 16.864], [2.772, 1.961, 14.173], [3.42, 4.825, 12.312], [9.52, 9.241, 9.871], [5.759, 1.071, 6.118], [3.595, 9.379, 7.715], [4.346, 9.102, 9.99], [7.36, 3.152, 10.11], [9.48, 6.137, 7.338], [9.893, 2.409, 15.997], [8.721, 3.647, 7.688], [3.735, 7.748, 5.706], [1.492, 8.972, 10.187], [0.486, 8.895, 6.081], [9.804, 1.981, 10.209], [8.012, 5.79, 12.138], [1.92, 6.02, 6.886], [4.563, 8.34, 8.519], [9.64, 4.222, 11.125], [1.916, 9.595, 5.636], [1.748, 3.232, 14.23], [0.292, 7.362, 5.512], [5.539, 7.536, 14.28], [8.725, 2.864, 10.989], [8.717, 0.44, 6.213], [3.476, 9.358, 6.086], [0.119, 4.393, 5.929], [10.071, 3.192, 6.923], [7.218, 6.215, 10.602], [9.642, 1.796, 6.211], [0.574, 0.648, 8.711], [10.36, 6.811, 11.082], [2.411, 7.09, 11.689], [4.599, 7.174, 13.014], [8.234, 5.179, 7.825], [10.426, 5.455, 13.368], [5.866, 0.78, 7.714], [6.539, 5.859, 21.992], [0.24, 4.98, 16.065], [4.79, 6.972, 21.702], [4.903, 3.86, 19.381], [6.538, 4.486, 23.465], [2.88, 1.547, 17.752], [1.292, 3.195, 23.093], [9.984, 8.484, 18.751], [3.041, 4.486, 23.463], [2.762, 5.632, 19.708], [8.29, 8.445, 23.088], [2.939, 8.528, 16.272], [1.293, 9.7, 21.506], [0.99, 0.466, 17.713], [8.366, 4.481, 19.389], [7.928, 0.919, 14.861], [3.039, 5.859, 21.99], [3.04, 9.736, 23.465], [10.04, 0.612, 21.988], [10.04, 4.488, 23.465], [3.04, 2.045, 23.519], [6.54, 7.295, 23.517], [1.229, 9.729, 19.387], [1.292, 4.45, 21.509], [7.248, 9.568, 15.942], [10.145, 5.466, 19.931], [8.197, 4.165, 14.434], [10.272, 0.527, 14.073], [5.912, 10.25, 17.3], [8.288, 4.45, 21.51], [8.29, 3.195, 23.092], [4.499, 7.704, 18.186], [10.04, 2.047, 23.517], [3.039, 7.295, 23.515], [4.79, 1.724, 21.702], [10.04, 7.298, 23.516], [4.78, 2.16, 18.1], [1.456, 9.488, 15.347], [2.383, 6.196, 14.276], [8.288, 9.7, 21.504], [8.199, 5.718, 17.878], [10.023, 0.275, 19.967], [2.798, 8.443, 19.812], [2.979, 0.45, 19.769], [8.29, 6.974, 21.701], [6.84, 3.063, 19.443], [6.599, 5.595, 19.919], [6.703, 1.539, 18.03], [4.987, 5.133, 17.952], [6.554, 0.354, 19.82], [10.199, 0.254, 16.154], [6.54, 0.609, 21.992], [7.395, 7.82, 16.863], [2.959, 3.054, 19.551], [10.039, 9.738, 23.458], [1.291, 8.445, 23.089], [4.79, 9.697, 21.508], [1.292, 1.727, 21.702], [8.355, 9.586, 19.394], [1.346, 4.203, 19.454], [4.791, 4.448, 21.507], [6.541, 2.045, 23.518], [6.541, 9.736, 23.464], [4.79, 8.443, 23.091], [6.644, 8.356, 19.406], [8.29, 1.726, 21.701], [3.04, 0.609, 21.993], [6.322, 6.688, 18.187], [1.29, 6.975, 21.7], [4.745, 9.507, 19.214], [10.039, 5.86, 21.993], [4.791, 3.194, 23.09], [2.958, 7.069, 18.776], [1.835, 7.336, 17.423], [6.072, 4.198, 12.932], [1.187, 4.888, 14.433], [3.388, 9.948, 17.572], [6.341, 8.94, 14.298], [4.525, 7.662, 15.536], [9.64, 7.132, 17.002], [8.357, 9.795, 12.22], [2.371, 0.621, 13.165], [3.552, 0.52, 10.923], [8.455, 0.252, 17.624], [4.576, 3.577, 12.39], [2.955, 1.48, 15.727], [1.127, 10.013, 13.681], [4.144, 2.248, 13.381], [8.7, 0.654, 13.222], [8.179, 2.673, 15.325], [9.976, 3.558, 18.371], [6.669, 6.346, 14.418]]}, "structure_after_r2SCAN": {"cell_angstrom": [10.5, 10.5, 29.0], "elements": "O O Si O O O O O O Si Si Si Si O O Si O Si O O O Si Si O O Si O O Si O O O O Si O Si Si O O Si O O O O O O O O Si O O O Si O O O O Si Si Si Si O Si Si O O O O O Si O O Hf O O Hf O Hf Hf O O O Hf Hf O O Hf O Hf O Hf O O O Hf O Hf O O O O O Hf O O O O O O O O O O O O O O O O Hf O O Hf Hf O O O Hf O O Hf Hf O O O Hf O O Hf Hf O Hf Hf Hf Al O O Al O O O Y O O Y O Al O Al O Al Al O O", "tags": "11001001010010001110111011101010100111100110100101100101011000010011101021212121212121112222221211111221222211121111211111121122221122221221212211111111111111111111", "positions_angstrom": [[1.54, 3.206, 17.26], [7.296, 7.807, 10.692], [0.344, 5.976, 6.408], [9.718, 9.804, 5.596], [4.89, 2.715, 10.78], [4.152, 6.838, 8.095], [7.251, 0.693, 5.481], [9.214, 8.981, 15.611], [0.529, 8.757, 7.715], [8.126, 9.256, 10.69], [0.458, 9.596, 9.087], [3.5, 6.407, 6.668], [3.195, 6.216, 12.71], [6.832, 5.11, 6.958], [0.654, 3.058, 8.14], [5.507, 4.121, 6.826], [7.092, 10.3, 9.951], [9.742, 5.591, 11.863], [8.06, 5.758, 9.312], [6.113, 8.684, 8.1], [2.122, 1.92, 10.244], [5.832, 3.66, 9.848], [7.18, 5.044, 13.513], [4.323, 5.068, 6.211], [0.73, 8.656, 12.62], [1.079, 7.842, 11.312], [7.187, 2.796, 16.569], [5.189, 3.599, 8.334], [0.754, 2.053, 9.423], [5.562, 2.706, 5.954], [5.865, 5.267, 10.396], [8.28, 10.356, 7.684], [8.375, 2.167, 12.336], [6.818, 10.139, 8.367], [4.544, 0.043, 5.564], [0.052, 3.5, 16.668], [2.71, 1.938, 14.055], [3.431, 4.732, 12.213], [9.514, 9.23, 9.84], [5.759, 1.071, 6.118], [3.595, 9.379, 7.715], [4.345, 9.084, 9.987], [7.373, 3.142, 10.053], [9.48, 6.137, 7.338], [9.817, 2.352, 15.797], [8.721, 3.647, 7.688], [3.735, 7.748, 5.706], [1.5, 8.973, 10.168], [0.486, 8.895, 6.081], [9.846, 1.967, 10.232], [7.991, 5.78, 12.074], [1.92, 6.02, 6.886], [4.563, 8.34, 8.519], [9.628, 4.232, 11.045], [1.916, 9.595, 5.636], [1.7, 3.218, 14.066], [0.292, 7.362, 5.512], [5.497, 7.514, 14.097], [8.731, 2.865, 10.936], [8.717, 0.44, 6.213], [3.476, 9.358, 6.086], [0.119, 4.393, 5.929], [10.071, 3.192, 6.923], [7.181, 6.215, 10.564], [9.642, 1.796, 6.211], [0.574, 0.648, 8.711], [10.319, 6.819, 10.983], [2.38, 6.947, 11.518], [4.578, 7.098, 12.838], [8.234, 5.179, 7.825], [10.407, 5.483, 13.272], [5.866, 0.78, 7.714], [6.354, 5.756, 21.767], [0.179, 4.94, 15.913], [4.605, 6.869, 21.476], [4.76, 3.805, 19.153], [6.352, 4.383, 23.239], [2.735, 1.478, 17.608], [1.106, 3.092, 22.867], [9.817, 8.394, 18.534], [2.855, 4.383, 23.238], [2.608, 5.552, 19.499], [8.105, 8.342, 22.863], [2.858, 8.433, 16.103], [1.107, 9.598, 21.28], [0.848, 0.402, 17.563], [8.2, 4.412, 19.144], [7.9, 0.875, 14.711], [2.853, 5.756, 21.764], [2.854, 9.633, 23.239], [9.855, 0.509, 21.763], [9.854, 4.386, 23.24], [2.855, 1.942, 23.294], [6.355, 7.192, 23.292], [1.041, 9.611, 19.179], [1.106, 4.347, 21.283], [7.146, 9.54, 15.734], [9.97, 5.389, 19.708], [8.207, 4.194, 14.369], [10.273, 0.512, 13.914], [5.778, 10.205, 17.054], [8.103, 4.347, 21.284], [8.105, 3.092, 22.867], [4.316, 7.627, 17.954], [9.855, 1.944, 23.291], [2.854, 7.192, 23.29], [4.605, 1.621, 21.476], [9.855, 7.195, 23.291], [4.636, 2.113, 17.888], [1.399, 9.453, 15.222], [2.378, 6.16, 14.139], [8.103, 9.597, 21.279], [8.031, 5.657, 17.642], [9.831, 0.159, 19.748], [2.639, 8.358, 19.612], [2.811, 0.361, 19.567], [8.104, 6.872, 21.475], [6.691, 2.985, 19.24], [6.413, 5.513, 19.677], [6.549, 1.479, 17.82], [4.835, 5.061, 17.708], [6.378, 0.263, 19.593], [10.107, 0.196, 15.978], [6.354, 0.506, 21.766], [7.296, 7.824, 16.706], [2.805, 2.983, 19.37], [9.854, 9.635, 23.233], [1.106, 8.342, 22.863], [4.604, 9.594, 21.282], [1.106, 1.624, 21.476], [8.173, 9.492, 19.155], [1.196, 4.129, 19.242], [4.606, 4.345, 21.281], [6.355, 1.942, 23.292], [6.355, 9.633, 23.238], [4.605, 8.34, 22.865], [6.453, 8.256, 19.195], [8.104, 1.623, 21.475], [2.854, 0.506, 21.767], [6.162, 6.622, 17.943], [1.104, 6.872, 21.474], [4.577, 9.424, 19.011], [9.854, 5.758, 21.767], [4.606, 3.091, 22.865], [2.789, 6.992, 18.574], [1.674, 7.284, 17.231], [6.089, 4.136, 12.88], [1.161, 4.87, 14.31], [3.267, 9.885, 17.375], [6.283, 8.918, 14.055], [4.5, 7.655, 15.358], [9.502, 7.073, 16.763], [8.369, 9.754, 12.176], [2.357, 0.609, 13.018], [3.582, 0.519, 10.883], [8.312, 0.182, 17.415], [4.593, 3.506, 12.361], [2.79, 1.416, 15.589], [1.127, 9.99, 13.557], [4.148, 2.213, 13.385], [8.703, 0.648, 13.1], [8.114, 2.643, 15.154], [9.823, 3.497, 18.148], [6.628, 6.337, 14.301]]}, "run_times": ["melt and quench of 2 cells with the learned potential PET-MAD, 64 runs (164 atoms): 2,008 to 5,995 s each on 4 vCPUs (AMD EPYC, Intel Xeon).", "r²SCAN relaxation, 128 runs (164 atoms): 88 to 833 s each on 16 vCPUs (AMD EPYC, Intel Xeon).", "HSE06 single point, 4 runs (164 atoms): 411 to 614 s each on 16 vCPUs (AMD EPYC)."]}